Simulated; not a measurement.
{"formula": "Mg3RhIn3", "space_group": "P6_3/mmc", "property": "relaxed structure and formation energy", "method": {"name": "r²SCAN", "program": "dft", "known_error": "On alloys and other crystals with few anions or none in our tests, it missed measured formation enthalpies by 0.05 eV per atom and volumes by 1.5% on average. Its competing phases and elements may have used any of our builds. Put on one zero, their energies agreed within 0.13 meV per atom in nine of ten, but about one magnetic run in fifty ended in another state."}, "notes": ["A learned potential took the relaxation's first steps, and DFT finished it. No distortion of lower symmetry was looked for, except any that an order of spins or orbitals brings, so the crystal may be unstable against one.", "The hull is built from a list of measured and predicted phases of these elements, in the same method. Most of those were relaxed by a learned potential and then loosely by DFT, which in a few left the potential's cell as it was.", "In our tests the cohesive energies of 22 transition metals missed by 0.4 eV per atom on average, and a compound carries its elements' errors in proportion.", "The states at the Fermi level are averaged over about 0.1 eV.", "The formation energy is relative to hcp Mg, fcc Rh and tetragonal In.", "Our list of phases has no other structure of this formula, so none was compared."], "values": {"formation_energy_eV_per_atom": -0.267, "energy_above_hull_meV_per_atom": 42, "cohesive_energy_eV_per_atom": 2.81, "band_gap_eV": 0.0, "states_at_fermi_level_per_eV_per_atom": 0.37, "unenhanced_sommerfeld_coefficient_mJ_per_K2_per_mol_of_atoms": 0.86, "density_g_per_cm3": 5.95, "volume_Å3_per_atom": 20.74, "magnetic_order": "none", "dimensions_of_bonding": 3, "is_polar": false, "nearest_neighbours_Å": {"Rh–In": 2.76, "Mg–Rh": 2.77}, "neighbours": {"Mg": "2 Rh at 2.77 Å, 4 Mg (2 at 2.81 and 2 at 2.86 Å) and 6 In (2 at 3.11 and 4 at 3.28 Å)", "Rh": "3 In at 2.76 Å and 6 Mg at 2.77 Å", "In": "1 Rh at 2.76 Å, 6 Mg (2 at 3.11 and 4 at 3.28 Å) and 4 In at 3.16 Å"}, "lowest_mixture_of_other_formulas": [{"formula": "Mg2RhIn3", "space_group": "Pmma", "share_of_atoms": 0.571, "formation_energy_eV_per_atom": -0.337, "structure_is_by_analogy": true}, {"formula": "Mg3RhIn", "space_group": "Cmcm", "share_of_atoms": 0.238, "formation_energy_eV_per_atom": -0.377, "structure_is_by_analogy": true}, {"formula": "MgIn", "space_group": "P4/mmm", "share_of_atoms": 0.191, "formation_energy_eV_per_atom": -0.136, "structure_is_from": "the Materials Project"}], "energy_above_that_mixture_meV_per_atom": 42}, "structure": {"cell": {"a": 8.678, "c": 4.451}, "sites": [["Mg", "6h", 0.5569, 0.1138, 0.25], ["Rh", "2c", "1/3", "2/3", 0.25], ["In", "6h", 0.1495, 0.299, 0.25]], "relaxed_in": "r²SCAN", "before_relaxation": {"source": "a calculated one from the Alexandria database", "space_group": "P6_3/mmc", "cell": {"a": 8.835, "c": 4.428}, "sites": [["Mg", "6h", 0.5577, 0.1154, 0.25], ["Rh", "2c", "1/3", "2/3", 0.25], ["In", "6h", 0.1495, 0.299, 0.25]]}}, "notes_on_the_results": {"notes": ["The relaxed crystal is itself among the listed phases, one from Alexandria.", "No lower state came from starting with parallel or opposed spins."]}, "run_times": {"relaxation_and_ground_state": ["The learned potential PET-MAD, first guess at the structure, which DFT may not use (14 atoms): 10 s on 4 vCPUs (Intel Xeon).", "r²SCAN single point, 6 runs (14 atoms): from 11 s (128 k-points, light settings) to 23 s (128 k-points, spin-polarised, light settings) on 4 vCPUs (AMD EPYC), summing to 1.7 min.", "r²SCAN single point, 2 runs (28 atoms, spin-polarised, light settings): 12 s (4×4×4 k-mesh) and 15 s (64 k-points) on 16 vCPUs (AMD EPYC).", "r²SCAN relaxation (14 atoms, 225 k-points, 6 steps): 13 s on 16 vCPUs (AMD EPYC).", "r²SCAN single point with band energies (14 atoms, 225 k-points, bands at 98 k-points): 10 s on 16 vCPUs (AMD EPYC).", "Together these used 21 vCPU-minutes."]}}